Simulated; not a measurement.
{"formula": "Ti3VIr6", "space_group": "P2_1/m", "property": "relaxed structure and formation energy", "method": {"name": "r²SCAN", "program": "dft", "known_error": "On magnetic metals in our tests, it missed measured formation enthalpies by 0.08 eV per atom and volumes by 2% on average. Its competing phases and elements may have used any of our builds. Put on one zero, their energies agreed within 0.13 meV per atom in nine of ten, but about one magnetic run in fifty ended in another state."}, "notes": ["A learned potential took the relaxation's first steps, and DFT finished it. No distortion of lower symmetry was looked for, except any that an order of spins or orbitals brings, so the crystal may be unstable against one.", "The values with spin–orbit coupling rest on a further run, with no atom moved and the spins started along c. All the others leave it out.", "The hull is built from a list of measured and predicted phases of these elements, in the same method. Most of those were relaxed by a learned potential and then loosely by DFT, which in a few left the potential's cell as it was.", "In our tests the cohesive energies of 22 transition metals missed by 0.4 eV per atom on average, and a compound carries its elements' errors in proportion.", "The states at the Fermi level are averaged over about 0.1 eV.", "A label such as Ti1 counts that element's sites, in the structure's order.", "The formation energy is relative to ω-Ti (lower in r²SCAN than its usual form), bcc V and fcc Ir.", "Our list of phases has no other structure of this formula, so none was compared.", "r²SCAN can give a metal moments that are too large, or that the real one lacks, and can choose the wrong order."], "caution": "Some of these results are doubtful; see the notes after them.", "structure": {"cell": {"a": 7.438, "b": 4.397, "c": 9.56, "beta": 111.62}, "sites": [["Ti", "2e", 0.0722, 0.25, 0.2125], ["Ti", "2e", 0.3055, 0.25, 0.025], ["Ti", "2e", 0.6554, 0.25, 0.6327], ["V", "2e", 0.8876, 0.25, 0.433], ["Ir", "2e", 0.0799, 0.25, 0.716], ["Ir", "2e", 0.2716, 0.25, 0.5057], ["Ir", "2e", 0.4844, 0.25, 0.8276], ["Ir", "2e", 0.5165, 0.25, 0.3344], ["Ir", "2e", 0.7044, 0.25, 0.1349], ["Ir", "2e", 0.8808, 0.25, 0.9195]], "relaxed_in": "r²SCAN", "before_relaxation": {"source": "a calculated one from the Alexandria database", "space_group": "P2_1/m", "cell": {"a": 7.47, "b": 4.43, "c": 9.603, "beta": 111.43}, "sites": [["Ti", "2e", 0.0734, 0.25, 0.2142], ["Ti", "2e", 0.3053, 0.25, 0.0257], ["Ti", "2e", 0.658, 0.25, 0.6334], ["V", "2e", 0.8867, 0.25, 0.4336], ["Ir", "2e", 0.081, 0.25, 0.7161], ["Ir", "2e", 0.2729, 0.25, 0.5077], ["Ir", "2e", 0.4849, 0.25, 0.8276], ["Ir", "2e", 0.5137, 0.25, 0.3342], ["Ir", "2e", 0.7046, 0.25, 0.1349], ["Ir", "2e", 0.8818, 0.25, 0.9195]]}}, "values": {"formation_energy_eV_per_atom": -0.756, "energy_above_hull_meV_per_atom": 78, "cohesive_energy_eV_per_atom": 6.9, "band_gap_eV": 0.0, "states_at_fermi_level_per_eV_per_atom": 0.57, "unenhanced_sommerfeld_coefficient_mJ_per_K2_per_mol_of_atoms": 1.35, "density_g_per_cm3": 15.4, "volume_Å3_per_atom": 14.53, "magnetic_order": "antiferromagnetic", "kind_of_order_is_decided_in_this_method": false, "net_moment_μB_per_formula_unit": 0.0, "formation_energy_with_spin_orbit_eV_per_atom": -0.75, "band_gap_with_spin_orbit_eV": 0.0, "states_at_fermi_level_with_spin_orbit_per_eV_per_atom": 0.58, "dimensions_of_bonding": 3, "is_polar": false, "nearest_neighbours_Å": {"V–Ir": 2.55, "Ti–Ir": 2.56}, "neighbours": {"Ti1": "8 Ir (7 at 2.56 to 2.67 and 1 at 3.07 Å), 1 V at 2.91 Å and 3 Ti (1 at 2.92 and 2 at 2.99 Å) [anticuboctahedron]", "Ti2": "11 Ir at 2.66 to 2.94 Å and 1 Ti at 2.92 Å [anticuboctahedron]", "Ti3": "9 Ir at 2.61 to 2.96 Å, 2 Ti at 2.99 Å and 1 V at 3.01 Å [anticuboctahedron]", "V": "8 Ir at 2.55 to 2.68 Å, 2 V at 2.77 Å and 2 Ti at 2.91 and 3.01 Å [anticuboctahedron]", "Ir1": "3 V (1 at 2.55 and 2 at 2.68 Å), 4 Ti (2 at 2.67, 1 at 2.81 and 1 at 2.96 Å) and 5 Ir at 2.78 to 2.86 Å [anticuboctahedron]", "Ir2": "4 Ti (1 at 2.64, 1 at 2.66 and 2 at 2.72 Å), 3 V (2 at 2.66 and 1 at 2.68 Å) and 5 Ir (2 at 2.81, 2 at 2.86 and 1 at 2.90 Å) [anticuboctahedron]", "Ir3": "4 Ti (1 at 2.61, 1 at 2.68 and 2 at 2.76 Å) and 8 Ir at 2.69 to 2.90 Å [anticuboctahedron]", "Ir4": "1 V at 2.57 Å, 5 Ti at 2.62 to 3.07 Å and 6 Ir at 2.69 to 2.86 Å [anticuboctahedron]", "Ir5": "4 Ti (1 at 2.56, 2 at 2.66 and 1 at 2.76 Å), 1 V at 2.67 Å and 7 Ir at 2.70 to 2.82 Å [anticuboctahedron]", "Ir6": "7 Ti at 2.62 to 2.94 Å and 5 Ir at 2.75 to 2.89 Å [anticuboctahedron]"}, "lowest_mixture_of_other_formulas": [{"formula": "Ti3Ir5", "space_group": "Cmmm", "share_of_atoms": 0.8, "formation_energy_eV_per_atom": -0.89, "structure_is_from": "Alexandria"}, {"formula": "VIr", "space_group": "Cmmm", "share_of_atoms": 0.2, "formation_energy_eV_per_atom": -0.605, "structure_is_from": "the Materials Project"}], "energy_above_that_mixture_meV_per_atom": 78}, "notes_on_the_results": {"notes": ["The magnetic order is undecided, since the lowest states are too close to rank with confidence."]}, "run_times": {"relaxation_and_ground_state": ["The learned potential PET-OMat, first guess at the structure, which DFT may not use (20 atoms): 9 s on 4 vCPUs (AMD EPYC).", "r²SCAN single point (20 atoms, 36 k-points, spin-polarised): 64 s on 4 vCPUs (Intel Xeon).", "r²SCAN single point, 19 runs: from 10 s (20 atoms, 120 k-points, light settings) to 5.5 min (80 atoms, 32 k-points, spin-polarised, light settings) on 16 vCPUs, summing to 29 min.", "r²SCAN relaxation, 2 runs (spin-polarised): 1.9 min (20 atoms, 140 k-points, 7 steps) and 4.3 min (40 atoms, 168 k-points, 5 steps) on 16 vCPUs (Intel Xeon).", "r²SCAN single point (40 atoms, 60 k-points, spin-polarised, light settings): 84 s on 16 vCPUs (Intel Xeon).", "r²SCAN single point with band energies (40 atoms, 168 k-points, bands at 137 k-points, spin-polarised): 4.8 min on 16 vCPUs (Intel Xeon).", "r²SCAN single point with density of states (40 atoms, 36 k-points, 288-point k-mesh for the density of states, spin-polarised): 4.0 min on 16 vCPUs (Intel Xeon).", "r²SCAN+SOC single point with density of states (40 atoms, 36 k-points, 288-point k-mesh for the density of states): 11 min on 16 vCPUs (Intel Xeon).", "Together these used 15 vCPU-hours."]}}